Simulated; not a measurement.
{"property": "capture of carriers at a defect's level", "host": "wurtzite BeO", "formula": "BeO", "space_group": "P6_3mc", "defect": "Li on a site of Be", "symbol": "Li_Be", "level": "(0/-1)", "series": ["Capture at the levels of Li_Be in wurtzite BeO", "Capture at the (0/-1) level of Li_Be in wurtzite BeO, alone and with a neighbouring defect", "Capture at the (0/-1) level of defects on a site of Be in wurtzite BeO", "Capture at the (0/-1) level of Li on a cation's site, in several hosts"], "method": "Every value is calculated by DFT, and not measured, in our plane-wave PAW DFT code. Each is under its method's name: the screened hybrid HSE06; DD-r²SCAN, which is r²SCAN with a share of 1/ε∞ = 0.338 of unscreened exact exchange; the middle-range hybrid HISS; or plain r²SCAN, whose gap is too narrow. The cell has 224 sites, on r²SCAN's lattice, with one mean-value k-point and smooth cutoffs centred on 510 eV (HSE06 and HISS) and 540 eV (DD-r²SCAN and r²SCAN). Each charge's start came from a search of many sites, shapes and spins in r²SCAN and HSE06, on an earlier build. HSE06 relaxed those starts. To find two states that a downhill path joins, one charge's structure is then given the other charge and relaxed. Each method relaxed both states at those spins, and followed each along the line through the minima, with closed shells kept unpolarised. Lower electronic states were searched for at both minima's structures, and not at the other points. The points take a looser SCF tolerance than the default, which moved a test's energy by under 0.2 meV. Where the carrier leaves its orbital on the defect, the difference of the two curves is extended as a straight line. Levels have Kumagai and Oba's correction (Phys. Rev. B 89, 195205), and count from that method's own band edges. The ions beyond the cell are added, as a second vibration that a point charge displaces, to the relaxation energies, Huang–Rhys factors, light, barriers and cross-sections. Cross-sections follow Alkauskas, Yan and Van de Walle (Phys. Rev. B 90, 075202), on each method's anharmonic curves. All take HSE06's electron–phonon coupling with the bands within 26 meV of the edge, uncorrected for the cell's charge, and a point charge's Sommerfeld factor at HSE06's harmonic mean mass. That analysis is by our own code. There is no spin–orbit coupling, dispersion term, vibrational entropy or narrowing of the gap by vibrations.", "lab_check": {"result": "This kind missed most of the marks that were set before it was compared with measurements. Only its levels passed. The figures are HSE06's, mostly for Si, Ge and GaN, and no gate oxide or silicon nitride was checked.", "levels": "Passed in HSE06 and DD-r²SCAN, and missed in the other two. 55 of 57 were found, and missed by 0.13 eV on average (10% of the gap), and by up to 0.67. DD-r²SCAN's missed by 0.13, HISS's by 0.18 and r²SCAN's by 0.28. Differences within a host missed by 0.14 eV, which is 90% of their mean size, though those over 0.2 eV had the right sign in 93% of pairs. The only three in oxides (Ga₂O₃ and ZnO) were all about 0.4 eV too shallow (34 to 71% of their depth). HSE06's gaps of GaN and AlN are 8% too narrow, and the other hybrids' 5 to 16% too wide. Oxides' gaps may be further off.", "relaxation_energies": "Missed. 20 were too large by 0.17 eV on average (53% of the measured mean), as an offset and not a factor, and the other hybrids' were larger still. In GaN about 0.07 eV of that comes from how the measured ones are defined. Changes within a host were good to 28%, and those over 0.1 eV had the right sign in 96% of pairs. Ten phonon energies were 37% too low, largely as they leave out the ions beyond the cell.", "light": "Missed. All 16 energies were too low, by 0.45 eV on average (17%; DD-r²SCAN's missed by 12% and HISS's by 11%) and by up to 1.3 in ZnO, though changes over 0.2 eV within a host all had the right sign. Ten widths in GaN were within 11% on average, but their order was unreliable.", "cross_sections": "Missed badly. 30 of 44 got a value. The 16 that release under three times their relaxation energy were off by a median factor of 10, and by up to 10⁵. The other 14 were off by a median factor of about 6,000, and by up to 10¹⁰ or more, nearly all too low, as were all 7 at attractive centres.", "barriers": "Missed. The cross-sections' own had a value for only 11, which missed by 0.02 eV on average, or as much as their size. Of the 16 classical barriers on the curves, 8 were under 0.1 eV, and the rest were 0.12 to 2.3 eV. So a high barrier or a small cross-section here doesn't show that the real capture is slow."}, "known_error": "A random sample, of 69 levels of 25 defects, was repeated in HSE06 in a cell about twice as large, at one k-point. In gaps over 2 eV the levels moved by 0.3% of the gap on average, the relaxation energies by 1.5% of their mean and the barriers by 5% of theirs. In narrower gaps those were 1.3%, 7% and 27%, the last mostly in a few cases. Cross-sections typically moved under twofold, but at worst by over 10⁵ (in Ge). By the later, fuller set of those repeats, about one in nine distances between the minima, and one in seven Huang–Rhys factors, moved by 10% or more. Searching 26 crossings in all coordinates changed their barriers by about 20% of their mean, and lowered 5 by over 0.1 eV. In a small cell, VASP's HSE06 repeated 172 sums of the two relaxation energies to 0.3% of their mean in the wider gaps, and to 0.5% in the narrower. In one more it ended in another electronic state, and was 55% higher. A barrier that rests on an extended curve is rough. Searching 61 defects again, with three times the random moves, found a lower state at 7 of their 183 stable charges (4%).", "definitions": "Q is the mass-weighted distance along the straight line from the higher charge's minimum (x = 0) to the lower's (x = 1). A charge's relaxation energy is its energy at the other's structure above its own minimum. Its phonon energy is from the cell's curvature along Q about that minimum, and its Huang–Rhys factor counts the phonons in its relaxation. A barrier on the curves is the least classical energy at which the two states meet, with the carrier at its band's edge. Tunnelling or a crossing off the line can make a real activation energy far lower, and a repulsive centre's field adds to it. Marcus's is (released − λ)²/4λ, for the mean relaxation energy λ, where the two are within twofold. A capture is inverted if it releases more than the final charge's relaxation energy. Light's energies are vertical ones, between the level and that band's edge. They're given where they lie in the gap and both charges keep the carrier on the defect, and don't show that it glows. A width is at half height, for a Gaussian. It takes one vibration along the line for all those in the cell, and so is narrower than they would give wherever soft and stiff ones both take part. A cross-section is for direct capture by many phonons alone, into one final structure, and is the coefficient over √(3kT/m), with the density-of-states mass. It leaves out capture through excited or hydrogen-like states, other vibrations, Auger capture and light, so a real one can be far larger. The carrier is taken to be in its band, though many oxides trap holes by themselves. A host's atom between the sites, with an empty site beside it, has sometimes just swung aside by about 1 Å, with its bonds whole. A small v is a vacancy.", "band_gap_eV": {"HSE06": 9.56, "DD-r²SCAN": 11.71, "HISS": 10.84, "r²SCAN": 8.56}, "level_above_valence_band_eV": {"HSE06": 0.88, "DD-r²SCAN": 2.04, "HISS": 1.4, "r²SCAN": 0.35}, "distance_between_the_minima_u½Å": {"HSE06": 1.05, "DD-r²SCAN": 1.17, "HISS": 1.15, "r²SCAN": 0.65}, "longest_move_of_an_atom_Å": {"HSE06": 0.23, "DD-r²SCAN": 0.26, "HISS": 0.25, "r²SCAN": 0.15}, "part_of_each_relaxation_energy_from_ions_beyond_the_cell_eV": 0.35, "states": [{"charge": 0, "net_spin_μB": 1, "structure_in_HSE06": "One Li lies on a 4-fold site of Be, with 4 O at 1.75 to 2.14 Å.", "relaxation_is_a_rough_one_from_an_extended_curve_in": "HSE06, HISS and r²SCAN", "relaxation_energy_eV": {"HSE06": 1.0, "DD-r²SCAN": 1.47, "HISS": 1.46, "r²SCAN": 0.52}, "phonon_energy_meV": {"HSE06": 75, "DD-r²SCAN": 82, "HISS": 83, "r²SCAN": 59}, "Huang_Rhys_factor": {"HSE06": 11.0, "DD-r²SCAN": 16.0, "HISS": 16.0, "r²SCAN": 5.4}}, {"charge": -1, "net_spin_μB": 0, "structure_in_HSE06": "One Li lies on a 4-fold site of Be, with 4 O at 1.81 to 1.83 Å.", "relaxation_energy_eV": {"HSE06": 1.46, "DD-r²SCAN": 1.75, "HISS": 1.73, "r²SCAN": 0.77}, "phonon_energy_meV": {"HSE06": 99, "DD-r²SCAN": 101, "HISS": 101, "r²SCAN": 95}, "Huang_Rhys_factor": {"HSE06": 14.0, "DD-r²SCAN": 16.0, "HISS": 16.0, "r²SCAN": 7.0}}], "electron_capture": {"reaction": "Li_Be(0) + e⁻ → Li_Be(-1)", "centre": "neutral", "energy_released_eV": {"HSE06": 8.68, "DD-r²SCAN": 9.67, "HISS": 9.44, "r²SCAN": 8.2}, "barrier_rests_on_an_extended_curve_in": "r²SCAN", "barrier_on_the_curves_eV": {"HSE06": "over 2.5", "DD-r²SCAN": "over 2.5", "HISS": "over 2.5", "r²SCAN": "over 2.5"}, "Marcus's_barrier_eV": {"HSE06": "over 2.5", "DD-r²SCAN": "over 2.5", "HISS": "over 2.5", "r²SCAN": "over 2.5"}, "emitted_light_eV": {"HSE06": 7.21, "DD-r²SCAN": 7.92, "HISS": 7.71, "r²SCAN": 7.43}, "its_width_at_0_K_eV": {"HSE06": 0.93, "DD-r²SCAN": 0.98, "HISS": 0.98, "r²SCAN": 0.76}, "absorbed_light_that_frees_the_carrier_eV": {"DD-r²SCAN": 11.14}, "doubts_on_the_cross_section": "In HSE06 the capture releases over three times its relaxation energy, where one vibration gives far too little, and other routes usually take over.", "direct_multiphonon_cross_section_at_300_K_cm²": {"HSE06": "under 1e-24", "DD-r²SCAN": "under 1e-24", "HISS": "under 1e-24", "r²SCAN": "under 1e-24"}, "in_HSE06": {"coupling_eV_per_u½Å": 0.0092, "coupling_taken_at": "Li_Be(0)", "Sommerfeld_factor_at_300_K": 1.0}}, "hole_capture": {"reaction": "Li_Be(-1) + h⁺ → Li_Be(0)", "centre": "attractive", "energy_released_eV": {"HSE06": 0.88, "DD-r²SCAN": 2.04, "HISS": 1.4, "r²SCAN": 0.35}, "barrier_rests_on_an_extended_curve_in": "HSE06, DD-r²SCAN, HISS and r²SCAN", "barrier_on_the_curves_eV": {"HSE06": 0.0, "DD-r²SCAN": 0.09, "HISS": 0.0, "r²SCAN": 0.01}, "Marcus's_barrier_eV": {"HSE06": 0.02, "DD-r²SCAN": 0.03, "HISS": 0.01, "r²SCAN": 0.03}, "emitted_light_eV": {"DD-r²SCAN": 0.58}, "absorbed_light_that_frees_the_carrier_eV": {"HSE06": 2.35, "DD-r²SCAN": 3.79, "HISS": 3.13, "r²SCAN": 1.13}, "doubts_on_the_cross_section": "A value over 2.8e-14 cm² passes what s-wave scattering allows at 300 K, so it only shows that the capture is very fast.", "direct_multiphonon_cross_section_at_300_K_cm²": {"HSE06": 2.4e-12, "DD-r²SCAN": 9e-13, "HISS": 2.5e-12, "r²SCAN": 9.4e-13}, "its_range_among_the_hybrids_in_decades": 0.4, "in_HSE06": {"coupling_eV_per_u½Å": 0.23, "coupling_taken_at": "Li_Be(0)", "Sommerfeld_factor_at_300_K": 22.0, "coefficient_at_300_K_cm³_per_s": 2.3e-05, "cross_section_cm²": {"150 K": 4.9e-12, "450 K": 1.6e-12}, "its_activation_energy_near_300_K_eV": -0.03}}, "agreement_between_methods": {"the_level_lies": {"in the gap's lower half": "HSE06, DD-r²SCAN, HISS and r²SCAN"}, "the_lower_barrier_on_the_curves_is": {"the hole's": "HSE06, DD-r²SCAN, HISS and r²SCAN"}, "the_electron's_capture_is": {"inverted": "HSE06, DD-r²SCAN, HISS and r²SCAN"}, "the_hole's_capture_is": {"not inverted": "HSE06, HISS and r²SCAN", "inverted": "DD-r²SCAN"}, "range_of_λ_among_the_hybrids_as_percent_of_its_mean": 26}, "atoms_in_HSE06": {"orbital_that_takes_the_carrier": "By Löwdin's projections at x = 0.5 and one k-point, which can make like atoms differ, it has 57% on O4 (mostly p), 6% on O6 (mostly p), 6% on O7 (mostly p) and 6% on O8 (mostly p), and 5% on the half of the atoms that is furthest from the defect.", "bonds_and_near_distances_that_change_most_Å_from_0_to_-1": ["O4–Li1 2.141 → 1.825", "O5–Li1 2.424 → 2.680", "Be1–O4 1.688 → 1.583", "O4–Be2 1.688 → 1.583", "O4–Be3 1.687 → 1.583", "O1–Li1 1.755 → 1.809"], "columns": "atom | place at x = 0, in Å from the defect's middle | move to x = 1, in Å | moments at x = 0 and 1, in μB | Bader charges likewise", "nearest_atoms": ["Li1 | 0.00 0.00 0.00 | 0.00 0.00 0.23 | 0.01 0.00 | 0.87 0.87", "O1 | 1.49 -0.86 -0.32 | -0.01 0.00 -0.02 | 0.02 0.00 | -1.72 -1.73", "O2 | -1.49 -0.86 -0.32 | 0.01 0.00 -0.02 | 0.02 0.00 | -1.72 -1.73", "O3 | 0.00 1.73 -0.32 | 0.00 -0.01 -0.02 | 0.02 0.00 | -1.72 -1.73", "O4 | 0.00 0.00 2.14 | 0.00 0.00 -0.09 | 0.69 0.00 | -1.09 -1.73", "O5 | 0.00 0.00 -2.42 | 0.00 0.00 -0.03 | 0.00 0.00 | -1.75 -1.75", "Be1 | 1.44 -0.83 2.45 | -0.11 0.06 -0.01 | 0.01 0.00 | 1.75 1.75", "Be2 | -1.44 -0.83 2.45 | 0.11 0.06 -0.01 | 0.01 0.00 | 1.75 1.75", "Be3 | 0.00 1.66 2.45 | 0.00 -0.12 -0.01 | 0.01 0.00 | 1.75 1.75", "O6 | 1.35 -0.78 4.09 | 0.01 -0.01 0.02 | 0.05 0.00 | -1.71 -1.75", "O7 | -1.35 -0.78 4.09 | -0.01 -0.01 0.02 | 0.05 0.00 | -1.71 -1.75", "O8 | 0.00 1.56 4.09 | 0.00 0.01 0.02 | 0.05 0.00 | -1.71 -1.75"]}, "curves_in_HSE06": {"columns": "x | Q in u½Å | the cell's energy in eV above its own minimum, of Li_Be(0) | of Li_Be(-1). Brackets mark a point that the curve leaves out, as one charge's electrons are changing their state there or before it, and a dash one that wasn't obtained.", "points": ["-1.85 | -1.95 | 2.598 | 7.456", "-1.35 | -1.42 | 1.395 | 5.303", "-0.88 | -0.93 | 0.599 | 3.563", "-0.44 | -0.46 | 0.149 | 2.189", "0.00 | 0.00 | 0.000 | 1.115", "0.25 | 0.26 | 0.046 | 0.648", "0.50 | 0.53 | 0.176 | 0.298", "0.75 | 0.79 | 0.366 | 0.077", "1.00 | 1.05 | (0.507) | 0.000", "1.34 | 1.41 | (0.684) | 0.158", "1.65 | 1.74 | (1.151) | 0.624", "1.96 | 2.06 | (1.952) | 1.430", "2.26 | 2.37 | (3.153) | 2.640"]}, "host_crystal": {"primitive_cell_Å": ["2.6907 0.0000 0.0000", "-1.3454 2.3303 0.0000", "0.0000 0.0000 4.3706"], "supercell_matrix": [[-3, -5, 1], [-5, -3, -1], [4, 1, -2]], "nearest_image_Å": 12.5, "means_over_directions_in_r²SCAN": {"optical_permittivity": 2.96, "static_permittivity": 6.98, "mean_longitudinal_optical_phonon_meV": 137}, "masses_of_one_band_and_valley_in_HSE06": {"electron": {"density_of_states": 0.57, "harmonic_mean": 0.57}, "hole": {"density_of_states": 1.5, "harmonic_mean": 0.88}}}, "run_times": ["HSE06 relaxation and search for lower electronic states in our DFT code, 3 runs (224 atoms): 18 to 25 s each on one H100.", "HSE06 in our DFT code: both charges' relaxations, the points of both curves, and the searches for lower electronic states (224 atoms): 194 s on one H100.", "HSE06 relaxation of the perfect supercell, and band edges in the primitive cell, in our DFT code (224 atoms): 22 s on one H100.", "HSE06 electron–phonon couplings with the band edges in our DFT code (224 atoms): 92 s on one H100.", "DD-r²SCAN in our DFT code: both charges' relaxations, the points of both curves, and the searches for lower electronic states (224 atoms): 203 s on one H100.", "DD-r²SCAN relaxation of the perfect supercell, and band edges in the primitive cell, in our DFT code (224 atoms): 14 s on one H100.", "HISS in our DFT code: both charges' relaxations, the points of both curves, and the searches for lower electronic states (224 atoms): 204 s on one H100.", "HISS relaxation of the perfect supercell, and band edges in the primitive cell, in our DFT code (224 atoms): 36 s on one H100.", "r²SCAN in our DFT code: both charges' relaxations, the points of both curves, and the searches for lower electronic states (224 atoms): 680 s on 32 vCPUs (Intel Xeon 6975P-C).", "r²SCAN relaxation of the perfect supercell, and band edges in the primitive cell, in our DFT code (224 atoms): 10 s on 32 vCPUs (AMD EPYC)."]}